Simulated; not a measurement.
{"material": "V on GaP(001)", "family": "semiconductors under one contact", "design": {"semiconductor": "GaP", "face": "(001)", "contact": "V"}, "name": "V on GaP(001)", "semiconductor": "GaP", "semiconductor_face": "(001)", "contact": "V", "contact_structure": "bcc", "contact_space_group": "Im-3m", "spin": "none, so any magnetic order is left out", "terminating_element": null, "segregated_element": null, "method": "Periodic cells of alternating semiconductor and contact, each with two interfaces and its own orientation of the contact, which takes the strain. The learned potential PET-MAD chose each cell's endings and arrangement. Our DFT code then relaxed all but the semiconductor's middle in r²SCAN (PAW, 480 eV). A barrier joins r²SCAN's Fermi level to the bulk's HSE06 band edges through the electrostatic potential in that middle, with spin–orbit coupling in the valence edge. It and the interface energy are means of the cell's two interfaces. The interface energy is against the bulk semiconductor and the strained contact, whose strain energy is the learned potential's, at the chemical potentials given, which are in the middle of any range that is left free, and against the pure element for any added atoms. That with no reservoir has each cell at the potentials that favour it least, of those that the two crystals allow. A relaxation has settled once its forces are under 0.12 eV/Å and the next step promises under 0.03 eV, or once they are under 0.35 eV/Å and two steps have gained under 0.03 eV.", "check_against_measurements": {"summary": "The calculated electron barriers were compared with 84 published values, for cleanly laid metals and a few silicides on 16 semiconductors, and their difference between two semiconductors under one contact was 0.42 eV off (root mean square), or 0.38 eV without two partly finished cases. Diamond, SiC, GaN and ZnO were then set aside, as their barriers had been 0.6 to 1.2 eV off in separate checks of changing the contact, and on the other eleven it was 0.30 eV off, against 0.58 eV for predicting none, with barriers that were 0.16 eV too low on average, and nearly 0.4 eV on ZnS, ZnTe and CdTe. The difference between two contacts on one III–V crystal was worse than predicting none, and so was that between two nitrides or other such compounds on Si or Ge. On Ge, counting a later comparison, six of the seven contacts that were calculated under 0.35 eV measure 0.49 to 0.60. The ordered alloys, InAs, GaSb, AlSb, AlP, BP, BAs, BeTe, CdSe, the polar faces of CdS, compound contacts on any of these but Si and Ge, hole barriers, interface energies and the effect of changing the face are unchecked.", "properties": {"electron barrier": {"bar": "missed, with an error in a change of 0.42 eV, against a bar of 0.40 and 1.50 for predicting no change, once two partly finished cases are counted", "least_change_taken_as_resolved": "0.45 eV"}}, "failed": {"a barrier's change between two contacts on one III–V crystal": "an error in a change of 0.22 eV, against a bar of 0.40 and 0.17 for predicting no change", "a barrier's change between two nitrides or other such compounds on Si or Ge": "an error in a change of 0.36 eV, against a bar of 0.40 and 0.26 for predicting no change"}}, "notes": ["every interface is clean and at 0 K; the search lets the outer 3 to 4 Å of each crystal mix, which for a reactive metal can take up most or all of the contact, as that may be only 11 Å thick", "the search is short and can miss the lowest arrangement, and the barriers have no image lowering or band bending", "the k-mesh is shifted to leave out the zone's centre, so states at a band's very edge aren't sampled; a negative barrier means that the Fermi level lies in the band, and its size is rough", "VASP supplied the band edges' small steps from the k-mesh to the true extrema, and the spin–orbit shift"], "caution": "Some of these results are doubtful; see the notes after them.", "electron_barrier_eV": 1.13, "hole_barrier_eV": 1.1, "hse06_band_gap_eV": 2.23, "interface_energy_J_per_m2": -0.27, "interface_energy_with_no_reservoir_J_per_m2": 0.11, "values_are": "means over the cells", "cells_without_a_result": 0, "barrier_standard_error_eV": 0.07, "barrier_standard_error_is": "from the 0.14 eV by which such a contact's cells usually scatter", "chemical_potentials_against_the_elements_eV": {"Ga": -0.53, "P": -0.53, "V": 0.0}, "cells": [{"contact_face": "(100)", "contact_strains_percent": [2.2, 2.2], "area_angstrom2": 74.3, "formula": "Ga40P48V72", "electron_barrier_eV": 1.14, "hole_barrier_eV": 1.1, "interface_energy_J_per_m2": -0.31, "rough_electron_barriers_at_the_semiconductors_upper_and_lower_faces_from_the_field_in_its_middle_eV": [1.04, 1.23], "k_mesh": [4, 4, 1], "largest_force_eV_per_angstrom": 0.111, "relaxation_settled": true, "thickest_mixed_layer_angstrom": 0.0, "contact_atoms": 72, "contact_atoms_over_3.6_angstrom_from_the_semiconductors": 43, "structure_from_the_learned_potential": {"lattice_angstrom": [[3.854, 7.707, 0.0], [-7.707, 3.854, 0.0], [0.94, -1.138, 36.601]], "species": ["V", "V", "V", "V", "V", "V", "V", "V", "V", "V", "V", "V", "V", "V", "V", "V", "V", "V", "V", "V", "V", "V", "V", "V", "P", "P", "P", "P", "P", "P", "Ga", "Ga", "Ga", "Ga", "Ga", "P", "P", "P", "P", "P", "Ga", "Ga", "Ga", "Ga", "Ga", "P", "P", "P", "P", "P", "Ga", "Ga", "Ga", "Ga", "Ga", "P", "P", "P", "P", "P", "Ga", "Ga", "Ga", "Ga", "Ga", "P", "P", "P", "P", "P", "Ga", "Ga", "Ga", "Ga", "Ga", "P", "P", "P", "P", "P", "Ga", "Ga", "Ga", "Ga", "Ga", "P", "P", "P", "P", "P", "Ga", "Ga", "Ga", "Ga", "Ga", "P", "P", "P", "P", "P", "Ga", "Ga", "Ga", "Ga", "Ga", "P", "P", "P", "P", "P", "P", "P", "V", "V", "V", "V", "V", "V", "V", "V", "V", "V", "V", "V", "V", "V", "V", "V", "V", "V", "V", "V", "V", "V", "V", "V", "V", "V", "V", "V", "V", "V", "V", "V", "V", "V", "V", "V", "V", "V", "V", "V", "V", "V", "V", "V", "V", "V", "V", "V"], "cartesian_positions_angstrom": [[-3.782, 4.065, -14.599], [-0.897, 5.041, -14.579], [1.991, 6.016, -14.557], [-2.836, 10.815, -14.578], [-1.852, 7.939, -14.569], [-4.756, 6.981, -14.565], [1.036, 8.886, -14.523], [0.043, 2.142, -14.53], [-5.743, 5.055, -13.18], [1.003, 4.062, -13.163], [-2.818, 6.027, -13.152], [0.075, 6.972, -13.101], [-0.884, 9.853, -13.131], [-1.839, 3.09, -13.082], [-3.784, 8.899, -13.083], [2.97, 7.929, -13.045], [-3.756, 4.076, -11.72], [-0.914, 5.078, -11.673], [-2.779, 10.798, -11.681], [1.996, 5.993, -11.573], [-2.695, 1.186, -11.526], [-1.818, 7.958, -11.598], [-4.776, 7.002, -11.558], [-0.047, 2.071, -11.389], [-5.683, 4.985, -10.767], [0.918, 4.073, -10.744], [0.128, 6.962, -10.588], [-2.86, 5.963, -10.693], [-4.57, 2.195, -10.642], [-3.792, 9.005, -10.512], [-1.507, 1.882, -9.096], [1.963, 5.843, -8.901], [-2.097, 9.631, -8.744], [-6.568, 5.81, -8.708], [-1.516, 5.792, -8.784], [1.966, 7.777, -7.529], [-1.875, 3.782, -7.583], [1.895, 3.884, -7.519], [-5.849, 3.884, -7.454], [-1.9, 7.691, -7.454], [0.056, 7.726, -6.124], [-3.824, 3.859, -6.177], [-3.882, 7.69, -6.132], [-0.036, -0.009, -6.083], [-0.017, 3.863, -6.12], [-3.854, 1.927, -4.769], [-3.854, 5.781, -4.769], [-3.854, 9.634, -4.769], [0.0, 1.927, -4.769], [0.0, 5.781, -4.769], [1.927, 5.781, -3.406], [-1.927, 1.927, -3.406], [-1.927, 5.781, -3.406], [-1.927, 9.634, -3.406], [-5.781, 5.781, -3.406], [1.927, 7.708, -2.044], [-1.927, 3.854, -2.044], [-1.927, 7.708, -2.044], [-5.781, 3.854, -2.044], [1.927, 3.854, -2.044], [-3.854, 7.708, -0.681], [0.0, 0.0, -0.681], [0.0, 3.854, -0.681], [0.0, 7.708, -0.681], [-3.854, 3.854, -0.681], [-3.854, 9.634, 0.681], [0.0, 1.927, 0.681], [0.0, 5.781, 0.681], [0.0, 9.634, 0.681], [-3.854, 5.781, 0.681], [-1.927, 5.781, 2.044], [-1.927, 9.634, 2.044], [-5.781, 5.781, 2.044], [1.927, 5.781, 2.044], [-1.927, 1.927, 2.044], [-1.927, 7.708, 3.406], [-5.781, 3.854, 3.406], [1.927, 3.854, 3.406], [1.927, 7.708, 3.406], [-1.927, 3.854, 3.406], [0.0, 3.854, 4.769], [0.0, 7.708, 4.769], [-3.854, 3.854, 4.769], [-3.854, 7.708, 4.769], [-3.854, 11.561, 4.769], [0.044, 5.771, 6.125], [-0.018, 9.642, 6.147], [-3.851, 5.78, 6.134], [-3.843, 9.624, 6.148], [-0.049, 1.937, 6.124], [-5.826, 5.825, 7.442], [-1.879, 5.742, 7.453], [-1.966, 1.961, 7.521], [1.96, 5.757, 7.523], [-1.93, 9.634, 7.53], [-5.806, 3.923, 8.819], [-1.89, 7.644, 8.836], [1.923, 7.712, 8.864], [-1.907, 3.871, 8.921], [1.905, 3.837, 8.916], [-3.884, 4.568, 10.062], [-3.826, 7.064, 10.056], [-0.018, 0.267, 10.186], [0.031, 7.414, 10.216], [0.003, 3.834, 10.393], [-0.803, 1.964, 12.024], [0.963, 5.82, 12.06], [0.012, 8.778, 12.137], [-2.954, 7.804, 12.188], [-4.813, 3.899, 12.197], [-3.824, 10.619, 12.204], [-1.896, 4.903, 12.232], [0.046, 3.907, 13.057], [-2.812, 2.941, 13.07], [-0.961, 6.82, 13.091], [-3.858, 5.843, 13.145], [1.95, 7.772, 13.147], [-1.907, 9.686, 13.147], [-4.854, 8.744, 13.155], [-6.699, 4.864, 13.178], [-5.761, 6.794, 14.601], [-0.921, 1.984, 14.607], [0.982, 5.84, 14.62], [0.034, 8.719, 14.638], [-2.901, 7.747, 14.669], [-1.9, 4.878, 14.673], [-4.767, 3.921, 14.674], [-3.838, 10.661, 14.675], [0.034, 3.903, 16.072], [-2.845, 2.936, 16.087], [-0.932, 6.793, 16.092], [-4.806, 8.729, 16.095], [1.956, 7.763, 16.1], [-1.901, 9.686, 16.106], [-3.833, 5.836, 16.101], [-6.722, 4.876, 16.101], [0.031, 8.72, 17.588], [0.992, 5.83, 17.594], [-3.825, 10.648, 17.612], [-2.861, 7.757, 17.601], [-1.892, 4.866, 17.594], [-0.933, 1.981, 17.594], [-5.753, 6.797, 17.59], [-4.782, 3.903, 17.603], [-1.898, 9.684, 19.07], [-0.927, 6.793, 19.066], [1.964, 7.756, 19.073], [-4.786, 8.722, 19.069], [-3.823, 5.834, 19.062], [-2.852, 2.936, 19.066], [0.037, 3.9, 19.059], [-6.716, 4.87, 19.059], [-3.82, 10.652, 20.555], [-2.86, 7.756, 20.539], [0.04, 8.715, 20.523], [1.008, 5.829, 20.533], [-5.746, 6.788, 20.539], [-4.791, 3.91, 20.526], [-1.89, 4.868, 20.524], [-0.919, 1.967, 20.544]]}, "structure_relaxed_in_r2scan": {"lattice_angstrom": [[3.854, 7.707, 0.0], [-7.707, 3.854, 0.0], [0.935, -1.147, 36.44]], "species": ["V", "V", "V", "V", "V", "V", "V", "V", "V", "V", "V", "V", "V", "V", "V", "V", "V", "V", "V", "V", "V", "V", "V", "V", "P", "P", "P", "P", "P", "P", "Ga", "Ga", "Ga", "Ga", "Ga", "P", "P", "P", "P", "P", "Ga", "Ga", "Ga", "Ga", "Ga", "P", "P", "P", "P", "P", "Ga", "Ga", "Ga", "Ga", "Ga", "P", "P", "P", "P", "P", "Ga", "Ga", "Ga", "Ga", "Ga", "P", "P", "P", "P", "P", "Ga", "Ga", "Ga", "Ga", "Ga", "P", "P", "P", "P", "P", "Ga", "Ga", "Ga", "Ga", "Ga", "P", "P", "P", "P", "P", "Ga", "Ga", "Ga", "Ga", "Ga", "P", "P", "P", "P", "P", "Ga", "Ga", "Ga", "Ga", "Ga", "P", "P", "P", "P", "P", "P", "P", "V", "V", "V", "V", "V", "V", "V", "V", "V", "V", "V", "V", "V", "V", "V", "V", "V", "V", "V", "V", "V", "V", "V", "V", "V", "V", "V", "V", "V", "V", "V", "V", "V", "V", "V", "V", "V", "V", "V", "V", "V", "V", "V", "V", "V", "V", "V", "V"], "cartesian_positions_angstrom": [[-3.803, 4.07, -14.582], [-0.907, 5.057, -14.546], [1.974, 6.012, -14.511], [-2.839, 10.819, -14.533], [-1.862, 7.948, -14.539], [-4.762, 6.986, -14.543], [1.027, 8.885, -14.472], [0.043, 2.148, -14.497], [-5.74, 5.067, -13.181], [0.995, 4.062, -13.154], [-2.83, 6.025, -13.156], [0.068, 6.97, -13.084], [-0.88, 9.861, -13.111], [-1.847, 3.107, -13.069], [-3.795, 8.901, -13.071], [2.956, 7.939, -13.023], [-3.736, 4.077, -11.727], [-0.913, 5.079, -11.695], [-2.806, 10.821, -11.726], [1.994, 6.02, -11.558], [-2.633, 1.216, -11.543], [-1.805, 7.966, -11.606], [-4.788, 7.01, -11.549], [-0.081, 2.068, -11.372], [-5.698, 4.962, -10.76], [0.887, 4.085, -10.716], [0.157, 7.004, -10.525], [-2.852, 5.984, -10.695], [-4.507, 2.197, -10.607], [-3.798, 9.033, -10.492], [-1.52, 1.872, -9.11], [1.962, 5.827, -8.897], [-2.086, 9.631, -8.778], [-6.606, 5.789, -8.717], [-1.524, 5.799, -8.792], [1.969, 7.767, -7.528], [-1.879, 3.784, -7.596], [1.905, 3.856, -7.536], [-5.858, 3.872, -7.468], [-1.896, 7.701, -7.462], [0.056, 7.725, -6.131], [-3.827, 3.859, -6.194], [-3.877, 7.689, -6.139], [-0.038, -0.016, -6.09], [-0.017, 3.862, -6.136], [-3.854, 1.927, -4.769], [-3.854, 5.781, -4.769], [-3.854, 9.634, -4.769], [0.0, 1.927, -4.769], [0.0, 5.781, -4.769], [1.927, 5.781, -3.406], [-1.927, 1.927, -3.406], [-1.927, 5.781, -3.406], [-1.927, 9.634, -3.406], [-5.781, 5.781, -3.406], [1.927, 7.708, -2.044], [-1.927, 3.854, -2.044], [-1.927, 7.708, -2.044], [-5.781, 3.854, -2.044], [1.927, 3.854, -2.044], [-3.854, 7.708, -0.681], [0.0, 0.0, -0.681], [0.0, 3.854, -0.681], [0.0, 7.708, -0.681], [-3.854, 3.854, -0.681], [-3.854, 9.634, 0.681], [0.0, 1.927, 0.681], [0.0, 5.781, 0.681], [0.0, 9.634, 0.681], [-3.854, 5.781, 0.681], [-1.927, 5.781, 2.044], [-1.927, 9.634, 2.044], [-5.781, 5.781, 2.044], [1.927, 5.781, 2.044], [-1.927, 1.927, 2.044], [-1.927, 7.708, 3.406], [-5.781, 3.854, 3.406], [1.927, 3.854, 3.406], [1.927, 7.708, 3.406], [-1.927, 3.854, 3.406], [0.0, 3.854, 4.769], [0.0, 7.708, 4.769], [-3.854, 3.854, 4.769], [-3.854, 7.708, 4.769], [-3.854, 11.561, 4.769], [0.045, 5.77, 6.127], [-0.014, 9.642, 6.15], [-3.848, 5.779, 6.144], [-3.84, 9.622, 6.152], [-0.045, 1.937, 6.124], [-5.829, 5.819, 7.458], [-1.872, 5.735, 7.473], [-1.96, 1.963, 7.527], [1.959, 5.747, 7.532], [-1.926, 9.627, 7.547], [-5.819, 3.913, 8.835], [-1.871, 7.638, 8.858], [1.926, 7.71, 8.862], [-1.913, 3.862, 8.944], [1.92, 3.832, 8.936], [-3.899, 4.567, 10.084], [-3.807, 7.044, 10.084], [-0.028, 0.236, 10.208], [0.056, 7.432, 10.245], [0.014, 3.841, 10.41], [-0.784, 1.972, 12.018], [0.966, 5.815, 12.041], [0.018, 8.787, 12.149], [-2.976, 7.796, 12.21], [-4.821, 3.932, 12.203], [-3.829, 10.603, 12.204], [-1.895, 4.915, 12.24], [0.054, 3.909, 13.053], [-2.798, 2.944, 13.106], [-0.976, 6.828, 13.136], [-3.866, 5.853, 13.22], [1.943, 7.784, 13.171], [-1.905, 9.687, 13.178], [-4.87, 8.746, 13.195], [-6.68, 4.885, 13.221], [-5.76, 6.805, 14.6], [-0.921, 1.993, 14.614], [0.984, 5.85, 14.634], [0.031, 8.73, 14.662], [-2.897, 7.755, 14.7], [-1.896, 4.886, 14.701], [-4.767, 3.919, 14.691], [-3.833, 10.661, 14.693], [0.032, 3.919, 16.058], [-2.847, 2.939, 16.085], [-0.926, 6.808, 16.098], [-4.799, 8.745, 16.091], [1.961, 7.773, 16.099], [-1.899, 9.686, 16.125], [-3.829, 5.835, 16.115], [-6.722, 4.867, 16.087], [0.035, 8.717, 17.558], [0.991, 5.828, 17.542], [-3.827, 10.656, 17.581], [-2.862, 7.765, 17.578], [-1.886, 4.866, 17.564], [-0.933, 1.985, 17.542], [-5.759, 6.805, 17.569], [-4.79, 3.908, 17.575], [-1.907, 9.688, 19.024], [-0.916, 6.794, 19.023], [1.953, 7.75, 19.004], [-4.791, 8.725, 19.006], [-3.832, 5.842, 19.0], [-2.854, 2.934, 19.004], [0.033, 3.9, 19.009], [-6.729, 4.874, 18.989], [-3.834, 10.645, 20.459], [-2.881, 7.766, 20.461], [0.034, 8.712, 20.424], [1.008, 5.83, 20.459], [-5.756, 6.79, 20.461], [-4.81, 3.911, 20.432], [-1.892, 4.866, 20.428], [-0.929, 1.968, 20.45]]}}, {"contact_face": "(110)", "contact_strains_percent": [5.5, -0.5], "area_angstrom2": 59.4, "formula": "Ga36P42V57", "electron_barrier_eV": 1.0, "hole_barrier_eV": 1.24, "interface_energy_J_per_m2": -0.37, "k_mesh": [4, 4, 1], "largest_force_eV_per_angstrom": 0.099, "relaxation_settled": true, "thickest_mixed_layer_angstrom": 2.4, "contact_atoms": 57, "contact_atoms_over_3.6_angstrom_from_the_semiconductors": 27, "structure_from_the_learned_potential": {"lattice_angstrom": [[7.707, 0.0, 0.0], [0.0, 7.707, 0.0], [1.569, 3.714, 38.417]], "species": ["V", "V", "V", "V", "V", "V", "V", "V", "V", "P", "P", "P", "P", "V", "V", "V", "V", "V", "P", "Ga", "Ga", "Ga", "Ga", "P", "P", "P", "P", "Ga", "Ga", "Ga", "Ga", "P", "P", "P", "P", "Ga", "Ga", "Ga", "Ga", "P", "P", "P", "P", "Ga", "Ga", "Ga", "Ga", "P", "P", "P", "P", "Ga", "Ga", "Ga", "Ga", "P", "P", "P", "P", "Ga", "Ga", "Ga", "Ga", "P", "P", "P", "P", "Ga", "Ga", "Ga", "Ga", "P", "P", "P", "P", "Ga", "Ga", "Ga", "Ga", "P", "P", "P", "P", "Ga", "Ga", "Ga", "Ga", "V", "P", "V", "V", "V", "V", "P", "V", "V", "P", "P", "P", "V", "V", "V", "V", "V", "V", "V", "V", "V", "V", "V", "V", "V", "V", "V", "V", "V", "V", "V", "V", "V", "V", "V", "V", "V", "V", "V", "V", "V", "V", "V", "V", "V", "V", "V", "V"], "cartesian_positions_angstrom": [[0.67, 2.566, -15.69], [3.243, 0.817, -15.645], [3.243, 5.952, -15.386], [0.64, 5.016, -15.392], [5.873, 6.656, -15.358], [3.278, 3.36, -15.412], [5.773, 1.555, -15.348], [0.702, 7.669, -15.206], [5.808, 4.127, -15.199], [1.988, 1.75, -13.919], [4.374, 7.642, -13.826], [1.772, 6.243, -13.587], [6.757, 0.261, -13.452], [1.922, 3.986, -13.391], [7.437, 2.513, -13.467], [4.254, 2.292, -13.306], [4.056, 5.41, -13.086], [7.27, 5.687, -13.072], [5.782, 3.942, -12.751], [0.651, 0.074, -11.49], [3.143, 7.73, -11.554], [0.561, 3.832, -11.298], [3.173, 3.768, -11.264], [3.884, 5.805, -10.313], [3.892, 1.845, -10.216], [7.646, 5.836, -10.276], [7.711, 1.901, -10.131], [1.931, 5.802, -8.911], [1.948, 1.895, -8.791], [5.759, 5.806, -8.87], [5.781, 1.918, -8.81], [1.938, 3.872, -7.522], [5.773, 3.874, -7.504], [1.936, 7.675, -7.473], [5.774, -0.009, -7.47], [3.846, 3.863, -6.126], [3.851, -0.006, -6.106], [0.012, 3.86, -6.136], [0.006, -0.005, -6.115], [3.854, 5.781, -4.769], [3.854, 1.927, -4.769], [0.0, 5.781, -4.769], [0.0, 1.927, -4.769], [5.781, 1.927, -3.406], [5.781, 5.781, -3.406], [1.927, 1.927, -3.406], [1.927, 5.781, -3.406], [5.781, 3.854, -2.044], [5.781, 0.0, -2.044], [1.927, 3.854, -2.044], [1.927, 0.0, -2.044], [0.0, 0.0, -0.681], [0.0, 3.854, -0.681], [3.854, 0.0, -0.681], [3.854, 3.854, -0.681], [0.0, 1.927, 0.681], [0.0, 5.781, 0.681], [3.854, 1.927, 0.681], [3.854, 5.781, 0.681], [1.927, 5.781, 2.044], [1.927, 1.927, 2.044], [5.781, 5.781, 2.044], [5.781, 1.927, 2.044], [1.927, 0.0, 3.406], [1.927, 3.854, 3.406], [5.781, 0.0, 3.406], [5.781, 3.854, 3.406], [3.854, 3.854, 4.769], [3.854, 0.0, 4.769], [7.708, 3.854, 4.769], [7.708, 0.0, 4.769], [3.827, 5.773, 6.089], [3.844, 1.934, 6.152], [7.729, 5.776, 6.133], [7.71, 1.929, 6.184], [5.752, 5.796, 7.38], [1.952, 5.812, 7.498], [5.759, 1.899, 7.518], [1.939, 1.952, 7.557], [5.77, 3.912, 8.774], [5.7, 7.651, 8.834], [2.03, -0.007, 8.896], [2.016, 3.885, 9.016], [7.534, 4.594, 10.16], [7.603, 7.509, 10.151], [4.064, 4.548, 10.224], [4.041, 7.583, 10.547], [1.886, 6.047, 10.734], [7.581, 2.142, 11.038], [1.925, 3.296, 11.483], [3.651, 5.598, 12.495], [5.978, 1.186, 12.6], [6.617, 3.723, 12.632], [4.193, 3.11, 12.576], [3.092, 0.934, 12.705], [0.777, 7.211, 12.64], [1.254, 4.984, 12.858], [6.074, 6.37, 13.016], [0.843, 1.826, 13.122], [2.402, 3.528, 14.373], [4.902, 4.598, 14.561], [7.266, 0.266, 14.708], [2.288, 6.264, 14.664], [4.836, 2.018, 14.679], [4.689, 7.228, 14.713], [7.468, 5.397, 14.716], [7.341, 2.83, 14.826], [2.18, 1.025, 14.943], [0.934, 7.049, 16.801], [6.09, 6.236, 16.791], [3.543, 5.354, 16.691], [0.95, 1.968, 16.856], [6.09, 1.095, 16.805], [3.551, 0.229, 16.853], [1.014, 4.502, 16.75], [6.08, 3.71, 16.781], [3.541, 2.825, 16.714], [7.376, 0.219, 18.9], [4.844, 7.088, 18.843], [2.242, 6.205, 18.843], [7.401, 2.796, 18.88], [4.813, 1.962, 18.867], [2.242, 1.102, 18.875], [7.404, 5.355, 18.849], [4.818, 4.51, 18.806], [2.248, 3.658, 18.832], [6.126, 1.076, 20.978], [3.552, 0.258, 20.904], [0.882, 7.098, 20.893], [6.154, 3.618, 20.877], [3.529, 2.789, 20.956], [0.986, 1.941, 20.998], [6.121, 6.228, 20.929], [3.531, 5.355, 20.797], [0.961, 4.476, 20.977]]}, "structure_relaxed_in_r2scan": {"lattice_angstrom": [[7.707, 0.0, 0.0], [0.0, 7.707, 0.0], [1.567, 3.696, 38.338]], "species": ["V", "V", "V", "V", "V", "V", "V", "V", "V", "P", "P", "P", "P", "V", "V", "V", "V", "V", "P", "Ga", "Ga", "Ga", "Ga", "P", "P", "P", "P", "Ga", "Ga", "Ga", "Ga", "P", "P", "P", "P", "Ga", "Ga", "Ga", "Ga", "P", "P", "P", "P", "Ga", "Ga", "Ga", "Ga", "P", "P", "P", "P", "Ga", "Ga", "Ga", "Ga", "P", "P", "P", "P", "Ga", "Ga", "Ga", "Ga", "P", "P", "P", "P", "Ga", "Ga", "Ga", "Ga", "P", "P", "P", "P", "Ga", "Ga", "Ga", "Ga", "P", "P", "P", "P", "Ga", "Ga", "Ga", "Ga", "V", "P", "V", "V", "V", "V", "P", "V", "V", "P", "P", "P", "V", "V", "V", "V", "V", "V", "V", "V", "V", "V", "V", "V", "V", "V", "V", "V", "V", "V", "V", "V", "V", "V", "V", "V", "V", "V", "V", "V", "V", "V", "V", "V", "V", "V", "V", "V"], "cartesian_positions_angstrom": [[0.699, 2.572, -15.737], [3.244, 0.823, -15.683], [3.257, 5.947, -15.403], [0.646, 5.023, -15.39], [5.905, 6.65, -15.401], [3.29, 3.36, -15.43], [5.816, 1.565, -15.378], [0.724, 7.669, -15.266], [5.815, 4.13, -15.251], [1.973, 1.766, -13.929], [4.44, 7.675, -13.866], [1.782, 6.272, -13.598], [6.786, 0.242, -13.512], [1.935, 4.008, -13.439], [7.398, 2.518, -13.51], [4.241, 2.331, -13.37], [4.076, 5.438, -13.141], [7.278, 5.653, -13.13], [5.774, 3.955, -12.788], [0.626, 0.035, -11.494], [3.134, 7.692, -11.589], [0.566, 3.84, -11.334], [3.191, 3.785, -11.296], [3.862, 5.804, -10.275], [3.86, 1.845, -10.235], [7.668, 5.81, -10.233], [7.695, 1.902, -10.166], [1.924, 5.801, -8.881], [1.932, 1.897, -8.814], [5.757, 5.787, -8.878], [5.765, 1.918, -8.851], [1.929, 3.862, -7.504], [5.763, 3.858, -7.506], [1.927, 7.686, -7.464], [5.769, -0.008, -7.491], [3.846, 3.857, -6.133], [3.856, -0.004, -6.12], [-0.005, 3.855, -6.144], [-0.012, -0.004, -6.127], [3.854, 5.781, -4.769], [3.854, 1.927, -4.769], [0.0, 5.781, -4.769], [0.0, 1.927, -4.769], [5.781, 1.927, -3.406], [5.781, 5.781, -3.406], [1.927, 1.927, -3.406], [1.927, 5.781, -3.406], [5.781, 3.854, -2.044], [5.781, 0.0, -2.044], [1.927, 3.854, -2.044], [1.927, 0.0, -2.044], [0.0, 0.0, -0.681], [0.0, 3.854, -0.681], [3.854, 0.0, -0.681], [3.854, 3.854, -0.681], [0.0, 1.927, 0.681], [0.0, 5.781, 0.681], [3.854, 1.927, 0.681], [3.854, 5.781, 0.681], [1.927, 5.781, 2.044], [1.927, 1.927, 2.044], [5.781, 5.781, 2.044], [5.781, 1.927, 2.044], [1.927, 0.0, 3.406], [1.927, 3.854, 3.406], [5.781, 0.0, 3.406], [5.781, 3.854, 3.406], [3.854, 3.854, 4.769], [3.854, 0.0, 4.769], [7.708, 3.854, 4.769], [7.708, 0.0, 4.769], [3.821, 5.78, 6.096], [3.848, 1.928, 6.152], [7.73, 5.784, 6.141], [7.702, 1.929, 6.171], [5.744, 5.841, 7.404], [1.954, 5.821, 7.538], [5.764, 1.92, 7.539], [1.93, 1.932, 7.55], [5.765, 3.954, 8.776], [5.702, 7.686, 8.872], [2.015, 0.002, 8.922], [2.038, 3.846, 8.997], [7.577, 4.606, 10.097], [7.579, 7.519, 10.26], [4.04, 4.534, 10.236], [3.998, 7.625, 10.548], [1.87, 6.055, 10.759], [7.504, 2.214, 11.007], [1.885, 3.299, 11.455], [3.632, 5.627, 12.504], [5.977, 1.178, 12.632], [6.71, 3.723, 12.748], [4.216, 3.141, 12.6], [3.074, 0.962, 12.753], [0.83, 7.197, 12.707], [1.281, 4.968, 12.874], [6.069, 6.382, 13.035], [0.808, 1.809, 13.118], [2.405, 3.521, 14.4], [4.898, 4.59, 14.593], [7.266, 0.248, 14.73], [2.298, 6.249, 14.677], [4.817, 2.008, 14.675], [4.706, 7.226, 14.772], [7.473, 5.376, 14.736], [7.33, 2.8, 14.877], [2.162, 1.041, 14.975], [0.944, 7.032, 16.834], [6.085, 6.221, 16.808], [3.55, 5.339, 16.686], [0.963, 1.958, 16.869], [6.099, 1.074, 16.847], [3.562, 0.215, 16.857], [1.025, 4.482, 16.734], [6.074, 3.689, 16.774], [3.559, 2.804, 16.706], [7.39, 0.199, 18.884], [4.854, 7.091, 18.818], [2.252, 6.19, 18.782], [7.409, 2.797, 18.851], [4.825, 1.938, 18.848], [2.247, 1.102, 18.867], [7.408, 5.348, 18.806], [4.836, 4.481, 18.727], [2.258, 3.646, 18.771], [6.162, 1.058, 20.906], [3.574, 0.248, 20.835], [0.887, 7.091, 20.812], [6.161, 3.598, 20.786], [3.532, 2.78, 20.858], [0.995, 1.928, 20.916], [6.122, 6.224, 20.838], [3.55, 5.338, 20.699], [0.972, 4.479, 20.85]]}}, {"contact_face": "(110)", "contact_strains_percent": [0.1, -5.6], "area_angstrom2": 89.1, "formula": "Ga54P61V81", "electron_barrier_eV": 1.32, "hole_barrier_eV": 0.92, "interface_energy_J_per_m2": -0.29, "k_mesh": [4, 2, 1], "largest_force_eV_per_angstrom": 0.081, "relaxation_settled": true, "thickest_mixed_layer_angstrom": 2.3, "contact_atoms": 81, "contact_atoms_over_3.6_angstrom_from_the_semiconductors": 31, "structure_from_the_learned_potential": {"lattice_angstrom": [[-7.707, 0.0, 0.0], [-3.854, -11.561, 0.0], [-0.031, -0.051, 37.662]], "species": ["V", "V", "V", "V", "V", "V", "V", "V", "V", "V", "V", "V", "V", "V", "V", "P", "P", "P", "P", "P", "P", "V", "V", "V", "V", "V", "V", "V", "V", "V", "V", "Ga", "Ga", "Ga", "Ga", "Ga", "Ga", "P", "P", "P", "P", "P", "P", "Ga", "Ga", "Ga", "Ga", "Ga", "Ga", "P", "P", "P", "P", "P", "P", "Ga", "Ga", "Ga", "Ga", "Ga", "Ga", "P", "P", "P", "P", "P", "P", "Ga", "Ga", "Ga", "Ga", "Ga", "Ga", "P", "P", "P", "P", "P", "P", "Ga", "Ga", "Ga", "Ga", "Ga", "Ga", "P", "P", "P", "P", "P", "P", "Ga", "Ga", "Ga", "Ga", "Ga", "Ga", "P", "P", "P", "P", "P", "P", "Ga", "Ga", "Ga", "Ga", "Ga", "Ga", "P", "P", "P", "P", "P", "P", "Ga", "Ga", "Ga", "Ga", "Ga", "Ga", "P", "P", "P", "P", "P", "P", "Ga", "Ga", "Ga", "Ga", "Ga", "Ga", "V", "P", "P", "V", "V", "V", "V", "V", "V", "V", "V", "V", "V", "P", "P", "P", "P", "P", "V", "V", "V", "V", "V", "V", "V", "V", "V", "V", "V", "V", "V", "V", "V", "V", "V", "V", "V", "V", "V", "V", "V", "V", "V", "V", "V", "V", "V", "V", "V", "V", "V", "V", "V", "V", "V", "V", "V", "V", "V", "V", "V", "V", "V"], "cartesian_positions_angstrom": [[-9.857, -7.03, -16.198], [-9.327, -9.36, -16.148], [-1.861, -0.789, -16.153], [-7.929, -5.36, -16.178], [-3.718, -2.417, -16.156], [-7.086, -7.596, -16.131], [-6.659, -1.605, -16.068], [-4.999, -6.162, -16.061], [-5.825, -3.883, -16.032], [-4.653, -0.131, -15.982], [-8.691, -3.11, -16.01], [-3.713, -10.878, -15.932], [-2.963, -4.722, -16.003], [-4.314, -8.489, -15.918], [-6.566, -9.899, -15.807], [-0.59, -1.294, -14.22], [-6.703, -5.672, -14.187], [-3.314, -6.639, -14.207], [-4.904, -2.16, -14.16], [-8.432, -10.016, -14.099], [-4.976, -10.021, -13.998], [-8.384, -7.621, -14.1], [-3.025, -0.345, -13.954], [-7.054, -3.306, -13.9], [-4.53, -4.563, -13.903], [-10.587, -8.975, -13.779], [-6.154, -0.143, -13.764], [-2.387, -2.853, -13.787], [-9.172, -5.07, -13.809], [-5.508, -7.692, -13.729], [-6.792, -9.587, -12.577], [-4.289, -0.198, -11.677], [-7.565, -7.349, -11.709], [-8.221, -3.762, -11.634], [-3.439, -3.924, -11.624], [-4.326, -7.742, -11.543], [-11.016, -11.541, -11.489], [-7.656, -9.626, -10.316], [-3.843, -5.808, -10.246], [-7.759, -1.904, -10.24], [-3.874, -2.025, -10.227], [-3.832, -9.63, -10.206], [-7.736, -5.621, -10.19], [-9.591, -9.601, -8.884], [-5.804, -2.007, -8.868], [-1.96, -1.885, -8.849], [-5.771, -5.714, -8.858], [-5.777, -9.676, -8.843], [-1.947, -5.813, -8.826], [-5.766, -0.014, -7.552], [-5.778, -7.696, -7.537], [-1.944, -3.846, -7.506], [-9.608, -7.722, -7.473], [-5.789, -11.561, -7.459], [-5.793, -3.857, -7.442], [-7.677, -7.705, -6.127], [-7.736, -3.855, -6.123], [-3.858, -7.712, -6.14], [-3.847, -3.85, -6.119], [-3.873, -0.0, -6.129], [-7.683, 0.005, -6.143], [-7.708, -5.781, -4.769], [-7.708, -1.927, -4.769], [-3.854, -5.781, -4.769], [-3.854, -1.927, -4.769], [-7.708, -9.634, -4.769], [-3.854, -9.634, -4.769], [-5.781, -9.634, -3.406], [-5.781, -5.781, -3.406], [-9.634, -9.634, -3.406], [-1.927, -5.781, -3.406], [-1.927, -1.927, -3.406], [-5.781, -1.927, -3.406], [-5.781, -7.708, -2.044], [-5.781, -3.854, -2.044], [-9.634, -7.708, -2.044], [-1.927, -3.854, -2.044], [-1.927, 0.0, -2.044], [-5.781, 0.0, -2.044], [-3.854, -11.561, -0.681], [-3.854, -7.708, -0.681], [-7.708, -11.561, -0.681], [-7.708, -7.708, -0.681], [-7.708, -3.854, -0.681], [-3.854, -3.854, -0.681], [-3.854, -9.634, 0.681], [-3.854, -5.781, 0.681], [-7.708, -9.634, 0.681], [-7.708, -5.781, 0.681], [-7.708, -1.927, 0.681], [-3.854, -1.927, 0.681], [-5.781, -1.927, 2.044], [-9.634, -9.634, 2.044], [-1.927, -1.927, 2.044], [-5.781, -9.634, 2.044], [-5.781, -5.781, 2.044], [-9.634, -5.781, 2.044], [-5.781, 0.0, 3.406], [-9.634, -7.708, 3.406], [-1.927, 0.0, 3.406], [-5.781, -7.708, 3.406], [-5.781, -3.854, 3.406], [-1.927, -3.854, 3.406], [-3.854, -3.854, 4.769], [-7.708, -11.561, 4.769], [-7.708, -3.854, 4.769], [-3.854, -11.561, 4.769], [-3.854, -7.708, 4.769], [-7.708, -7.708, 4.769], [-3.894, -1.922, 6.185], [-7.65, -9.632, 6.093], [-7.785, -1.93, 6.166], [-3.777, -9.631, 6.03], [-3.849, -5.785, 6.164], [-7.713, -5.791, 6.181], [-5.662, -9.624, 7.351], [-9.596, -9.63, 7.386], [-5.862, -1.911, 7.523], [-5.771, -5.782, 7.546], [-9.641, -5.792, 7.577], [-1.987, -1.968, 7.603], [-5.76, -11.452, 8.778], [-5.543, -7.803, 8.805], [-5.961, -3.817, 8.894], [-9.773, -11.45, 8.853], [-9.509, -7.828, 8.874], [-2.14, -3.929, 9.031], [-7.71, -11.156, 10.048], [-7.449, -8.189, 10.076], [-3.999, -11.072, 10.32], [-7.888, -3.955, 10.354], [-4.179, -3.808, 10.462], [-3.769, -7.796, 10.467], [-9.494, -9.535, 10.878], [-6.824, -6.101, 11.203], [-3.185, -1.536, 11.255], [-6.406, -3.875, 12.626], [-4.532, 0.026, 12.666], [-1.248, -3.044, 12.679], [-2.546, -7.248, 12.717], [-5.052, -5.969, 12.683], [-7.261, -7.994, 12.721], [-3.584, -10.433, 12.716], [-1.556, -0.721, 12.732], [-4.151, -2.808, 12.86], [-8.253, -5.467, 12.872], [-6.731, -1.396, 13.02], [-2.94, -4.85, 13.124], [-9.233, -9.323, 13.24], [-6.39, -10.227, 13.231], [-4.595, -8.273, 13.249], [-9.896, -11.204, 14.868], [-3.22, -0.492, 14.892], [-8.673, -7.45, 14.925], [-6.643, -5.812, 14.902], [-7.387, -3.514, 14.91], [-2.483, -2.795, 14.909], [-4.592, -4.321, 14.942], [-3.797, -6.596, 14.966], [-5.312, -1.972, 14.931], [-0.438, -1.161, 14.961], [-3.044, -8.89, 15.066], [-5.926, -8.116, 15.106], [-7.84, -9.759, 15.093], [-4.988, -10.447, 15.105], [-9.383, -5.121, 15.098], [-6.699, -1.6, 17.143], [-1.03, -3.133, 17.147], [-3.091, -4.693, 17.185], [-9.29, -9.348, 17.226], [-3.615, -10.858, 17.206], [-1.848, -0.836, 17.164], [-3.863, -2.406, 17.114], [-5.939, -3.895, 17.155], [-7.961, -5.45, 17.161], [-2.361, -7.026, 17.171], [-4.451, -8.539, 17.267], [-6.452, -10.1, 17.276], [-4.662, -0.086, 17.149], [-5.154, -6.192, 17.156], [-7.254, -7.776, 17.206], [-0.442, -1.208, 19.383], [-2.418, -2.768, 19.364], [-4.473, -4.329, 19.402], [-3.024, -8.977, 19.409], [-5.081, -10.478, 19.515], [-3.29, -0.45, 19.404], [-5.248, -2.017, 19.356], [-7.294, -3.498, 19.406], [-1.66, -5.079, 19.351], [-3.701, -6.636, 19.396], [-5.787, -8.144, 19.498], [-7.882, -9.716, 19.456], [-9.96, -11.302, 19.458], [-6.533, -5.816, 19.344], [-8.6, -7.41, 19.335]]}, "structure_relaxed_in_r2scan": {"lattice_angstrom": [[-7.707, 0.0, 0.0], [-3.854, -11.561, 0.0], [-0.038, -0.045, 37.633]], "species": ["V", "V", "V", "V", "V", "V", "V", "V", "V", "V", "V", "V", "V", "V", "V", "P", "P", "P", "P", "P", "P", "V", "V", "V", "V", "V", "V", "V", "V", "V", "V", "Ga", "Ga", "Ga", "Ga", "Ga", "Ga", "P", "P", "P", "P", "P", "P", "Ga", "Ga", "Ga", "Ga", "Ga", "Ga", "P", "P", "P", "P", "P", "P", "Ga", "Ga", "Ga", "Ga", "Ga", "Ga", "P", "P", "P", "P", "P", "P", "Ga", "Ga", "Ga", "Ga", "Ga", "Ga", "P", "P", "P", "P", "P", "P", "Ga", "Ga", "Ga", "Ga", "Ga", "Ga", "P", "P", "P", "P", "P", "P", "Ga", "Ga", "Ga", "Ga", "Ga", "Ga", "P", "P", "P", "P", "P", "P", "Ga", "Ga", "Ga", "Ga", "Ga", "Ga", "P", "P", "P", "P", "P", "P", "Ga", "Ga", "Ga", "Ga", "Ga", "Ga", "P", "P", "P", "P", "P", "P", "Ga", "Ga", "Ga", "Ga", "Ga", "Ga", "V", "P", "P", "V", "V", "V", "V", "V", "V", "V", "V", "V", "V", "P", "P", "P", "P", "P", "V", "V", "V", "V", "V", "V", "V", "V", "V", "V", "V", "V", "V", "V", "V", "V", "V", "V", "V", "V", "V", "V", "V", "V", "V", "V", "V", "V", "V", "V", "V", "V", "V", "V", "V", "V", "V", "V", "V", "V", "V", "V", "V", "V", "V"], "cartesian_positions_angstrom": [[-9.843, -7.04, -16.166], [-9.28, -9.36, -16.089], [-1.861, -0.8, -16.161], [-7.914, -5.383, -16.16], [-3.73, -2.416, -16.154], [-7.043, -7.603, -16.153], [-6.661, -1.628, -16.069], [-5.006, -6.159, -16.075], [-5.824, -3.898, -16.029], [-4.653, -0.122, -15.946], [-8.696, -3.137, -15.97], [-3.703, -10.871, -15.944], [-2.951, -4.73, -15.953], [-4.269, -8.473, -15.92], [-6.555, -9.876, -15.732], [-0.6, -1.312, -14.215], [-6.678, -5.667, -14.142], [-3.382, -6.578, -14.226], [-4.941, -2.109, -14.137], [-8.393, -10.042, -14.018], [-4.847, -10.044, -13.999], [-8.247, -7.683, -14.111], [-2.989, -0.374, -13.984], [-7.086, -3.343, -13.944], [-4.536, -4.486, -13.922], [-10.504, -8.876, -13.767], [-6.217, -0.051, -13.814], [-2.407, -2.864, -13.76], [-9.167, -5.118, -13.776], [-5.521, -7.731, -13.736], [-6.652, -9.582, -12.587], [-4.224, -0.199, -11.699], [-7.603, -7.363, -11.699], [-8.273, -3.751, -11.636], [-3.404, -3.94, -11.602], [-4.331, -7.741, -11.529], [-10.985, -11.558, -11.499], [-7.668, -9.632, -10.325], [-3.855, -5.815, -10.243], [-7.769, -1.906, -10.247], [-3.895, -2.025, -10.235], [-3.836, -9.647, -10.218], [-7.758, -5.626, -10.203], [-9.604, -9.6, -8.887], [-5.823, -2.013, -8.88], [-1.974, -1.879, -8.868], [-5.786, -5.712, -8.875], [-5.787, -9.673, -8.864], [-1.957, -5.818, -8.832], [-5.771, -0.016, -7.557], [-5.788, -7.695, -7.547], [-1.951, -3.844, -7.517], [-9.617, -7.724, -7.469], [-5.794, -11.557, -7.466], [-5.799, -3.859, -7.443], [-7.683, -7.707, -6.13], [-7.745, -3.856, -6.129], [-3.87, -7.711, -6.145], [-3.85, -3.851, -6.126], [-3.878, -0.002, -6.135], [-7.688, 0.004, -6.148], [-7.708, -5.781, -4.769], [-7.708, -1.927, -4.769], [-3.854, -5.781, -4.769], [-3.854, -1.927, -4.769], [-7.708, -9.634, -4.769], [-3.854, -9.634, -4.769], [-5.781, -9.634, -3.406], [-5.781, -5.781, -3.406], [-9.634, -9.634, -3.406], [-1.927, -5.781, -3.406], [-1.927, -1.927, -3.406], [-5.781, -1.927, -3.406], [-5.781, -7.708, -2.044], [-5.781, -3.854, -2.044], [-9.634, -7.708, -2.044], [-1.927, -3.854, -2.044], [-1.927, 0.0, -2.044], [-5.781, 0.0, -2.044], [-3.854, -11.561, -0.681], [-3.854, -7.708, -0.681], [-7.708, -11.561, -0.681], [-7.708, -7.708, -0.681], [-7.708, -3.854, -0.681], [-3.854, -3.854, -0.681], [-3.854, -9.634, 0.681], [-3.854, -5.781, 0.681], [-7.708, -9.634, 0.681], [-7.708, -5.781, 0.681], [-7.708, -1.927, 0.681], [-3.854, -1.927, 0.681], [-5.781, -1.927, 2.044], [-9.634, -9.634, 2.044], [-1.927, -1.927, 2.044], [-5.781, -9.634, 2.044], [-5.781, -5.781, 2.044], [-9.634, -5.781, 2.044], [-5.781, 0.0, 3.406], [-9.634, -7.708, 3.406], [-1.927, 0.0, 3.406], [-5.781, -7.708, 3.406], [-5.781, -3.854, 3.406], [-1.927, -3.854, 3.406], [-3.854, -3.854, 4.769], [-7.708, -11.561, 4.769], [-7.708, -3.854, 4.769], [-3.854, -11.561, 4.769], [-3.854, -7.708, 4.769], [-7.708, -7.708, 4.769], [-3.889, -1.924, 6.181], [-7.673, -9.632, 6.099], [-7.764, -1.928, 6.164], [-3.793, -9.632, 6.034], [-3.855, -5.784, 6.161], [-7.714, -5.789, 6.182], [-5.681, -9.618, 7.35], [-9.624, -9.626, 7.409], [-5.843, -1.926, 7.535], [-5.774, -5.788, 7.556], [-9.649, -5.769, 7.569], [-1.975, -1.988, 7.587], [-5.761, -11.464, 8.748], [-5.58, -7.814, 8.822], [-5.944, -3.826, 8.917], [-9.777, -11.463, 8.867], [-9.576, -7.796, 8.865], [-2.128, -3.919, 9.041], [-7.69, -11.171, 10.031], [-7.536, -8.17, 10.071], [-4.039, -11.103, 10.317], [-7.87, -3.945, 10.365], [-4.162, -3.773, 10.483], [-3.772, -7.822, 10.438], [-9.53, -9.655, 10.968], [-6.8, -6.116, 11.211], [-3.158, -1.517, 11.279], [-6.397, -3.872, 12.639], [-4.531, 0.133, 12.657], [-1.172, -3.052, 12.731], [-2.53, -7.239, 12.701], [-5.033, -5.958, 12.706], [-7.31, -8.018, 12.71], [-3.554, -10.392, 12.669], [-1.573, -0.728, 12.781], [-4.112, -2.793, 12.897], [-8.236, -5.499, 12.875], [-6.676, -1.35, 12.999], [-2.906, -4.843, 13.068], [-9.258, -9.292, 13.309], [-6.36, -10.227, 13.288], [-4.582, -8.255, 13.236], [-9.891, -11.214, 14.9], [-3.203, -0.488, 14.93], [-8.665, -7.436, 14.948], [-6.639, -5.809, 14.901], [-7.382, -3.516, 14.918], [-2.477, -2.783, 14.922], [-4.574, -4.291, 14.919], [-3.785, -6.583, 14.974], [-5.304, -1.972, 14.955], [-0.421, -1.178, 14.953], [-3.062, -8.893, 15.082], [-5.906, -8.119, 15.104], [-7.845, -9.74, 15.12], [-4.974, -10.474, 15.141], [-9.382, -5.114, 15.09], [-6.692, -1.611, 17.126], [-1.033, -3.144, 17.139], [-3.086, -4.693, 17.2], [-9.3, -9.348, 17.262], [-3.609, -10.878, 17.21], [-1.838, -0.838, 17.156], [-3.861, -2.416, 17.12], [-5.946, -3.891, 17.155], [-7.969, -5.455, 17.147], [-2.344, -7.024, 17.17], [-4.45, -8.549, 17.271], [-6.461, -10.1, 17.308], [-4.642, -0.088, 17.166], [-5.145, -6.16, 17.116], [-7.236, -7.762, 17.191], [-0.447, -1.218, 19.368], [-2.427, -2.778, 19.356], [-4.465, -4.33, 19.416], [-3.014, -8.95, 19.42], [-5.091, -10.489, 19.492], [-3.301, -0.475, 19.381], [-5.255, -2.025, 19.339], [-7.303, -3.504, 19.424], [-1.64, -5.096, 19.366], [-3.67, -6.627, 19.372], [-5.766, -8.149, 19.481], [-7.894, -9.723, 19.488], [-9.963, -11.297, 19.473], [-6.529, -5.818, 19.296], [-8.594, -7.398, 19.316]]}}, {"contact_face": "(110)", "contact_strains_percent": [2.2, -3.7], "area_angstrom2": 74.3, "formula": "Ga45P51V78", "electron_barrier_eV": 1.07, "hole_barrier_eV": 1.17, "interface_energy_J_per_m2": -0.12, "rough_electron_barriers_at_the_semiconductors_upper_and_lower_faces_from_the_field_in_its_middle_eV": [1.17, 0.97], "k_mesh": [4, 4, 1], "largest_force_eV_per_angstrom": 0.083, "relaxation_settled": true, "thickest_mixed_layer_angstrom": 2.4, "contact_atoms": 78, "contact_atoms_over_3.6_angstrom_from_the_semiconductors": 36, "structure_from_the_learned_potential": {"lattice_angstrom": [[3.854, 7.707, 0.0], [-7.707, 3.854, 0.0], [0.077, -0.675, 39.242]], "species": ["V", "V", "V", "V", "V", "V", "V", "V", "V", "V", "V", "V", "P", "P", "P", "P", "V", "V", "V", "V", "V", "V", "V", "V", "V", "V", "P", "V", "V", "Ga", "Ga", "Ga", "Ga", "Ga", "P", "P", "P", "P", "P", "Ga", "Ga", "Ga", "Ga", "Ga", "P", "P", "P", "P", "P", "Ga", "Ga", "Ga", "Ga", "Ga", "P", "P", "P", "P", "P", "Ga", "Ga", "Ga", "Ga", "Ga", "P", "P", "P", "P", "P", "Ga", "Ga", "Ga", "Ga", "Ga", "P", "P", "P", "P", "P", "Ga", "Ga", "Ga", "Ga", "Ga", "P", "P", "P", "P", "P", "Ga", "Ga", "Ga", "Ga", "Ga", "P", "P", "P", "P", "P", "Ga", "Ga", "Ga", "Ga", "Ga", "P", "P", "P", "P", "P", "Ga", "Ga", "Ga", "Ga", "Ga", "V", "V", "V", "V", "P", "V", "V", "P", "P", "P", "P", "P", "V", "V", "V", "V", "V", "V", "V", "V", "V", "V", "V", "V", "V", "V", "V", "V", "V", "V", "V", "V", "V", "V", "V", "V", "V", "V", "V", "V", "V", "V", "V", "V", "V", "V", "V", "V", "V", "V", "V", "V", "V", "V", "V", "V", "V", "V", "V", "V"], "cartesian_positions_angstrom": [[-2.831, 6.87, -16.498], [-4.977, 5.448, -16.426], [-4.771, 3.047, -16.406], [-2.421, 4.343, -16.307], [-0.128, 5.545, -16.232], [-5.317, 8.04, -16.208], [-3.144, 9.407, -16.142], [-0.627, 8.069, -16.17], [0.107, 3.03, -16.119], [1.997, 6.791, -16.041], [-7.359, 4.308, -15.948], [-2.235, 1.8, -15.809], [-1.736, 6.257, -14.567], [-0.355, 9.757, -14.435], [-6.036, 5.999, -14.469], [2.519, 8.096, -14.015], [-3.952, 7.062, -14.162], [-0.853, 4.219, -14.063], [-3.536, 4.348, -14.043], [-4.222, 9.807, -13.992], [0.48, 6.954, -13.926], [-6.025, 3.588, -13.898], [1.523, 4.512, -13.889], [-2.003, 8.422, -13.62], [-0.195, 2.123, -12.981], [-2.89, 1.655, -12.671], [-1.978, 3.676, -12.163], [-2.527, 5.945, -12.28], [-5.393, 5.911, -12.188], [-4.102, 8.187, -11.909], [-4.508, 3.606, -11.65], [-7.252, 3.679, -11.666], [0.572, 4.282, -11.65], [-0.54, 7.566, -11.565], [0.078, 1.927, -10.436], [-3.855, 5.692, -10.274], [0.003, 9.519, -10.267], [-3.894, 9.687, -10.128], [-0.021, 5.836, -10.057], [-1.866, 1.93, -8.939], [-5.797, 5.815, -8.908], [-1.938, 9.575, -8.836], [1.93, 5.875, -8.741], [-1.965, 5.711, -8.773], [-5.767, 3.858, -7.544], [1.919, 3.866, -7.509], [-1.933, 3.789, -7.485], [1.95, 7.788, -7.454], [-1.946, 7.676, -7.472], [0.0, 7.715, -6.113], [-3.866, 3.846, -6.126], [-3.872, 7.706, -6.113], [0.038, 0.009, -6.12], [0.004, 3.85, -6.121], [-3.854, 1.927, -4.769], [-3.854, 5.781, -4.769], [-3.854, 9.634, -4.769], [0.0, 1.927, -4.769], [0.0, 5.781, -4.769], [1.927, 5.781, -3.406], [-1.927, 1.927, -3.406], [-1.927, 5.781, -3.406], [-1.927, 9.634, -3.406], [-5.781, 5.781, -3.406], [1.927, 7.708, -2.044], [-1.927, 3.854, -2.044], [-1.927, 7.708, -2.044], [-5.781, 3.854, -2.044], [1.927, 3.854, -2.044], [-3.854, 7.708, -0.681], [0.0, 0.0, -0.681], [0.0, 3.854, -0.681], [0.0, 7.708, -0.681], [-3.854, 3.854, -0.681], [-3.854, 9.634, 0.681], [0.0, 1.927, 0.681], [0.0, 5.781, 0.681], [0.0, 9.634, 0.681], [-3.854, 5.781, 0.681], [-1.927, 5.781, 2.044], [-1.927, 9.634, 2.044], [-5.781, 5.781, 2.044], [1.927, 5.781, 2.044], [-1.927, 1.927, 2.044], [-1.927, 7.708, 3.406], [-5.781, 3.854, 3.406], [1.927, 3.854, 3.406], [1.927, 7.708, 3.406], [-1.927, 3.854, 3.406], [0.0, 3.854, 4.769], [0.0, 7.708, 4.769], [-3.854, 3.854, 4.769], [-3.854, 7.708, 4.769], [-3.854, 11.561, 4.769], [-0.062, 5.783, 6.122], [-0.004, 9.639, 6.13], [-3.841, 5.778, 6.152], [-3.849, 9.631, 6.141], [0.042, 1.922, 6.124], [1.868, 5.762, 7.42], [-1.89, 1.946, 7.436], [-5.753, 5.715, 7.514], [-1.917, 9.651, 7.525], [-1.945, 5.799, 7.563], [1.898, 7.705, 8.739], [-5.777, 7.684, 8.809], [-1.892, 3.838, 8.889], [-5.766, 3.832, 8.957], [-1.956, 7.74, 8.988], [-3.963, 8.417, 10.108], [-3.953, 11.168, 10.146], [0.097, 8.245, 10.13], [-3.794, 3.3, 10.199], [0.08, 3.939, 10.231], [-1.767, 8.198, 12.125], [-4.365, 9.756, 12.286], [-3.418, 1.779, 12.288], [-1.269, 3.47, 12.47], [1.07, 2.545, 12.505], [0.994, 4.886, 12.491], [-0.324, 0.724, 12.549], [-3.617, 4.161, 12.577], [1.434, 7.362, 12.53], [-3.98, 7.489, 12.501], [-1.109, 5.954, 12.46], [-2.277, 10.534, 12.704], [-5.234, 4.967, 14.122], [-0.405, 7.509, 14.27], [-2.836, 6.138, 14.105], [-5.37, 7.637, 14.39], [-2.021, 1.182, 14.49], [-4.656, 2.323, 14.411], [-3.03, 8.772, 14.37], [-2.508, 3.617, 14.581], [0.072, 2.596, 14.635], [2.15, 6.339, 14.604], [-7.231, 3.67, 14.649], [-0.261, 5.066, 14.608], [-4.076, 6.844, 16.413], [-5.95, 2.972, 16.574], [-4.315, 9.418, 16.634], [1.123, 4.351, 16.687], [-6.3, 5.607, 16.582], [-0.835, 0.49, 16.724], [0.781, 6.878, 16.63], [-1.541, 5.598, 16.564], [-1.177, 3.074, 16.732], [-3.403, 1.704, 16.588], [-1.794, 8.095, 16.473], [-3.806, 4.313, 16.5], [-5.319, 7.503, 18.725], [-7.261, 3.633, 18.799], [2.072, 6.232, 18.841], [-0.182, 4.96, 18.781], [0.136, 2.368, 18.827], [-2.122, 1.074, 18.838], [-0.507, 7.499, 18.717], [-2.77, 6.212, 18.635], [-2.457, 3.645, 18.723], [-4.7, 2.332, 18.695], [-3.076, 8.772, 18.71], [-5.034, 4.919, 18.659], [1.144, 4.264, 20.906], [-0.834, 0.417, 21.099], [0.798, 6.863, 21.009], [-1.427, 5.573, 20.796], [-1.129, 2.993, 20.951], [-3.364, 1.682, 20.912], [-1.779, 8.155, 20.87], [-4.06, 6.847, 20.776], [-3.708, 4.237, 20.74], [-6.025, 2.992, 20.85], [-4.356, 9.424, 20.983], [-6.309, 5.536, 20.902]]}, "structure_relaxed_in_r2scan": {"lattice_angstrom": [[3.854, 7.707, 0.0], [-7.707, 3.854, 0.0], [0.089, -0.708, 39.134]], "species": ["V", "V", "V", "V", "V", "V", "V", "V", "V", "V", "V", "V", "P", "P", "P", "P", "V", "V", "V", "V", "V", "V", "V", "V", "V", "V", "P", "V", "V", "Ga", "Ga", "Ga", "Ga", "Ga", "P", "P", "P", "P", "P", "Ga", "Ga", "Ga", "Ga", "Ga", "P", "P", "P", "P", "P", "Ga", "Ga", "Ga", "Ga", "Ga", "P", "P", "P", "P", "P", "Ga", "Ga", "Ga", "Ga", "Ga", "P", "P", "P", "P", "P", "Ga", "Ga", "Ga", "Ga", "Ga", "P", "P", "P", "P", "P", "Ga", "Ga", "Ga", "Ga", "Ga", "P", "P", "P", "P", "P", "Ga", "Ga", "Ga", "Ga", "Ga", "P", "P", "P", "P", "P", "Ga", "Ga", "Ga", "Ga", "Ga", "P", "P", "P", "P", "P", "Ga", "Ga", "Ga", "Ga", "Ga", "V", "V", "V", "V", "P", "V", "V", "P", "P", "P", "P", "P", "V", "V", "V", "V", "V", "V", "V", "V", "V", "V", "V", "V", "V", "V", "V", "V", "V", "V", "V", "V", "V", "V", "V", "V", "V", "V", "V", "V", "V", "V", "V", "V", "V", "V", "V", "V", "V", "V", "V", "V", "V", "V", "V", "V", "V", "V", "V", "V"], "cartesian_positions_angstrom": [[-2.767, 6.913, -16.528], [-4.931, 5.456, -16.423], [-4.81, 3.041, -16.393], [-2.418, 4.385, -16.294], [-0.11, 5.549, -16.221], [-5.277, 8.046, -16.195], [-3.162, 9.439, -16.165], [-0.582, 8.078, -16.179], [0.12, 3.076, -16.12], [1.988, 6.803, -16.053], [-7.354, 4.372, -15.914], [-2.184, 1.87, -15.898], [-1.718, 6.235, -14.579], [-0.281, 9.768, -14.463], [-6.044, 6.008, -14.487], [2.415, 8.122, -14.081], [-3.922, 7.07, -14.196], [-0.865, 4.196, -14.022], [-3.44, 4.306, -13.988], [-4.157, 9.883, -14.02], [0.479, 6.812, -13.823], [-5.918, 3.603, -13.883], [1.513, 4.535, -13.943], [-2.002, 8.451, -13.774], [-0.171, 2.062, -13.065], [-2.915, 1.663, -12.66], [-1.94, 3.643, -12.095], [-2.633, 5.935, -12.295], [-5.3, 5.933, -12.22], [-4.153, 8.25, -11.965], [-4.503, 3.611, -11.596], [-7.262, 3.669, -11.7], [0.588, 4.266, -11.682], [-0.593, 7.597, -11.569], [0.044, 1.935, -10.468], [-3.879, 5.644, -10.218], [-0.02, 9.504, -10.234], [-3.902, 9.685, -10.153], [-0.021, 5.838, -10.094], [-1.866, 1.933, -8.952], [-5.846, 5.797, -8.925], [-1.968, 9.57, -8.842], [1.92, 5.884, -8.775], [-1.945, 5.701, -8.79], [-5.787, 3.852, -7.535], [1.908, 3.865, -7.525], [-1.937, 3.788, -7.479], [1.949, 7.787, -7.458], [-1.948, 7.667, -7.476], [-0.002, 7.714, -6.127], [-3.876, 3.846, -6.138], [-3.882, 7.703, -6.131], [0.022, 0.005, -6.124], [0.002, 3.85, -6.132], [-3.854, 1.927, -4.769], [-3.854, 5.781, -4.769], [-3.854, 9.634, -4.769], [0.0, 1.927, -4.769], [0.0, 5.781, -4.769], [1.927, 5.781, -3.406], [-1.927, 1.927, -3.406], [-1.927, 5.781, -3.406], [-1.927, 9.634, -3.406], [-5.781, 5.781, -3.406], [1.927, 7.708, -2.044], [-1.927, 3.854, -2.044], [-1.927, 7.708, -2.044], [-5.781, 3.854, -2.044], [1.927, 3.854, -2.044], [-3.854, 7.708, -0.681], [0.0, 0.0, -0.681], [0.0, 3.854, -0.681], [0.0, 7.708, -0.681], [-3.854, 3.854, -0.681], [-3.854, 9.634, 0.681], [0.0, 1.927, 0.681], [0.0, 5.781, 0.681], [0.0, 9.634, 0.681], [-3.854, 5.781, 0.681], [-1.927, 5.781, 2.044], [-1.927, 9.634, 2.044], [-5.781, 5.781, 2.044], [1.927, 5.781, 2.044], [-1.927, 1.927, 2.044], [-1.927, 7.708, 3.406], [-5.781, 3.854, 3.406], [1.927, 3.854, 3.406], [1.927, 7.708, 3.406], [-1.927, 3.854, 3.406], [0.0, 3.854, 4.769], [0.0, 7.708, 4.769], [-3.854, 3.854, 4.769], [-3.854, 7.708, 4.769], [-3.854, 11.561, 4.769], [-0.072, 5.783, 6.125], [-0.003, 9.638, 6.128], [-3.844, 5.778, 6.156], [-3.865, 9.632, 6.14], [0.038, 1.925, 6.129], [1.854, 5.765, 7.435], [-1.896, 1.943, 7.453], [-5.756, 5.732, 7.53], [-1.926, 9.648, 7.518], [-1.954, 5.807, 7.588], [1.897, 7.705, 8.759], [-5.783, 7.7, 8.836], [-1.912, 3.834, 8.902], [-5.776, 3.829, 8.948], [-1.96, 7.76, 8.988], [-3.964, 8.436, 10.134], [-3.944, 11.17, 10.159], [0.094, 8.227, 10.157], [-3.82, 3.276, 10.2], [0.057, 3.877, 10.252], [-1.768, 8.222, 12.125], [-4.382, 9.804, 12.308], [-3.44, 1.776, 12.31], [-1.246, 3.503, 12.503], [1.086, 2.557, 12.496], [1.006, 4.915, 12.543], [-0.342, 0.75, 12.571], [-3.615, 4.175, 12.593], [1.417, 7.373, 12.524], [-4.045, 7.506, 12.489], [-1.088, 5.984, 12.426], [-2.244, 10.529, 12.702], [-5.224, 4.984, 14.158], [-0.4, 7.506, 14.282], [-2.823, 6.164, 14.126], [-5.373, 7.661, 14.454], [-2.008, 1.172, 14.515], [-4.634, 2.324, 14.426], [-3.021, 8.779, 14.358], [-2.495, 3.604, 14.595], [0.093, 2.572, 14.664], [2.153, 6.384, 14.64], [-7.206, 3.662, 14.64], [-0.276, 5.066, 14.612], [-4.043, 6.851, 16.413], [-5.92, 2.958, 16.555], [-4.283, 9.421, 16.64], [1.132, 4.337, 16.688], [-6.267, 5.608, 16.588], [-0.806, 0.481, 16.715], [0.82, 6.874, 16.619], [-1.537, 5.615, 16.55], [-1.165, 3.05, 16.725], [-3.386, 1.693, 16.578], [-1.788, 8.097, 16.46], [-3.796, 4.31, 16.481], [-5.309, 7.515, 18.7], [-7.255, 3.622, 18.756], [2.094, 6.232, 18.818], [-0.165, 4.976, 18.741], [0.137, 2.359, 18.8], [-2.095, 1.06, 18.796], [-0.488, 7.508, 18.634], [-2.742, 6.22, 18.558], [-2.456, 3.64, 18.678], [-4.702, 2.317, 18.632], [-3.054, 8.77, 18.671], [-5.016, 4.909, 18.593], [1.176, 4.28, 20.844], [-0.824, 0.413, 21.01], [0.808, 6.87, 20.889], [-1.392, 5.555, 20.684], [-1.116, 2.983, 20.881], [-3.352, 1.692, 20.817], [-1.771, 8.142, 20.759], [-4.055, 6.841, 20.675], [-3.692, 4.241, 20.63], [-6.038, 3.005, 20.759], [-4.368, 9.427, 20.904], [-6.295, 5.534, 20.815]]}}], "notes_on_the_results": {"notes": ["in cells 1, 2, 3 and 4 the two interfaces together are rich in the semiconductor's anions, as the search could choose among a face's endings and add atoms; a real contact with fewer to draw on could have another barrier", "in 3 of its 4 cells the two crystals have mixed, so the interface isn't abrupt: the barrier there is that of the mixed layer found, and not of the contact's own crystal and face, and the interface energy includes the heat of that reaction, as far as this thin cell and short search let it go", "the search could add or remove atoms at the chemical potentials given, as if from a reservoir, and the interface energy includes what that gained; had the two crystals been their only source, with pure elements left over, the same cells would give 0.11 J/m², or less if those elements reacted in turn"]}, "run_times": ["structure search with the learned potential PET-MAD, 6 runs (93 to 196 atoms): 301 to 1,065 s each on 16 vCPUs (AMD EPYC, Intel Xeon).", "r²SCAN relaxation in our DFT code, 4 runs (135 to 196 atoms): 123 to 480 s each on 16 vCPUs (AMD EPYC).", "r²SCAN single point in our DFT code (160 atoms): 1,676 s on 16 vCPUs (AMD EPYC).", "r²SCAN single point in our DFT code, 2 runs (135 to 196 atoms): 190 to 301 s each on 16 vCPUs (AMD EPYC).", "r²SCAN single point in our DFT code (174 atoms): 182 s on 60 vCPUs (Intel Xeon)."]}